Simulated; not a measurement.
{"formula": "BaPbP2O7", "space_group": "Pnma", "property": "infrared spectrum", "method": {"name": "r²SCAN, from the harmonic vibrations at Γ and the Born charges", "program": "dft", "known_error": "In our tests of r²SCAN on 200 measured infrared and Raman lines of 41 crystals, half of the frequencies were within 1.6% and nine in ten within 7%, soft ones worst, but no intensity was compared with a measurement."}, "notes": ["By symmetry, the optical modes are 20Ag + 13B1g + 20B2g + 13B3g, seen in Raman spectra alone; 19B1u + 12B2u + 19B3u, seen in infrared spectra alone; and 13Au, seen in neither.", "Only a few kinds of bond are examined in naming a mode's motion, so it may also stretch others.", "The lines are at their harmonic, transverse frequencies, and a negative one is imaginary. Stability away from Γ wasn't calculated. Intensities are areas, averaged over directions and for a mole of the formula as it's written. A relative one has the largest as 100, and is null where symmetry forbids the line. Brackets give the direction of the field that is absorbed. Only the main shares of the kinetic energy are given.", "The values leave out spin–orbit coupling.", "The remaining notes are on the crystal's structure and ground state.", "The gap in r²SCAN is typically 20 to 30% too narrow, by our tests.", "With spin–orbit coupling a gap in r²SCAN is usually too narrow, so it needn't be nearer the real one than the gap without."], "caution": "Some of these results are doubtful; see the notes after them.", "values": {"infrared_active_lines": 50, "strongest_line_cm-1": null, "as_calculated_for_the_unstable_structure": {"strongest_line_cm-1": 1076, "its_intensity_km_per_mol": 1276, "total_intensity_km_per_mol": 7781, "highest_polar_longitudinal_frequency_cm-1": 1168, "lines": [{"frequency_cm-1": -43, "symmetry": "B3g", "relative_intensity": null, "raman_active": true, "kinetic_energy": "Pb 61%, O 38%"}, {"frequency_cm-1": -42, "symmetry": "B1g", "relative_intensity": null, "raman_active": true, "kinetic_energy": "Pb 68%, O 27%"}, {"frequency_cm-1": -40, "symmetry": "Au", "relative_intensity": null, "raman_active": false, "kinetic_energy": "Pb 55%, O 33%"}, {"frequency_cm-1": -29, "symmetry": "B2u (∥ b)", "relative_intensity": 11, "raman_active": false, "kinetic_energy": "Pb 49%, O 35%"}, {"frequency_cm-1": 43, "symmetry": "Au", "relative_intensity": null, "raman_active": false, "kinetic_energy": "O 42%, Pb 29%, Ba 18%"}, {"frequency_cm-1": 46, "symmetry": "Ag", "relative_intensity": null, "raman_active": true, "kinetic_energy": "Ba 41%, Pb 38%"}, {"frequency_cm-1": 55, "symmetry": "Ag", "relative_intensity": null, "raman_active": true, "kinetic_energy": "Pb 65%, Ba 16%"}, {"frequency_cm-1": 58, "symmetry": "B2u (∥ b)", "relative_intensity": 2, "raman_active": false, "kinetic_energy": "O 92%", "motion": "turns P₂O₇ groups"}, {"frequency_cm-1": 59, "symmetry": "B1u (∥ c)", "relative_intensity": 1, "raman_active": false, "kinetic_energy": "Pb 81%"}, {"frequency_cm-1": 60, "symmetry": "Ag", "relative_intensity": null, "raman_active": true, "kinetic_energy": "Ba 46%, Pb 27%, O 19%"}, {"frequency_cm-1": 62, "symmetry": "B2g", "relative_intensity": null, "raman_active": true, "kinetic_energy": "Pb 87%"}, {"frequency_cm-1": 67, "symmetry": "B1g", "relative_intensity": null, "raman_active": true, "kinetic_energy": "Ba 60%, O 24%"}, {"frequency_cm-1": 70, "symmetry": "B1u (∥ c)", "relative_intensity": 6, "raman_active": false, "kinetic_energy": "Pb 46%, Ba 25%, O 19%"}, {"frequency_cm-1": 73, "symmetry": "B2g", "relative_intensity": null, "raman_active": true, "kinetic_energy": "Pb 93%"}, {"frequency_cm-1": 73, "symmetry": "B3u (∥ a)", "relative_intensity": 0, "raman_active": false, "kinetic_energy": "Pb 60%, Ba 36%"}, {"frequency_cm-1": 73, "symmetry": "B3g", "relative_intensity": null, "raman_active": true, "kinetic_energy": "Ba 57%, O 31%"}, {"frequency_cm-1": 74, "symmetry": "Au", "relative_intensity": null, "raman_active": false, "kinetic_energy": "O 84%", "motion": "turns P₂O₇ groups"}, {"frequency_cm-1": 79, "symmetry": "B3u (∥ a)", "relative_intensity": 2, "raman_active": false, "kinetic_energy": "Pb 72%, Ba 21%"}, {"frequency_cm-1": 80, "symmetry": "B3g", "relative_intensity": null, "raman_active": true, "kinetic_energy": "O 58%, Pb 29%"}, {"frequency_cm-1": 82, "symmetry": "B1g", "relative_intensity": null, "raman_active": true, "kinetic_energy": "O 76%, P 22%", "motion": "turns P₂O₇ groups"}, {"frequency_cm-1": 91, "symmetry": "Ag", "relative_intensity": null, "raman_active": true, "kinetic_energy": "Pb 48%, O 23%, Ba 18%"}, {"frequency_cm-1": 95, "symmetry": "B3g", "relative_intensity": null, "raman_active": true, "kinetic_energy": "O 89%", "motion": "turns P₂O₇ groups"}, {"frequency_cm-1": 100, "symmetry": "B2g", "relative_intensity": null, "raman_active": true, "kinetic_energy": "Ba 57%, O 28%"}, {"frequency_cm-1": 101, "symmetry": "B1g", "relative_intensity": null, "raman_active": true, "kinetic_energy": "O 82%, Pb 16%", "motion": "bends P₂O₇ groups"}, {"frequency_cm-1": 101, "symmetry": "Ag", "relative_intensity": null, "raman_active": true, "kinetic_energy": "O 44%, Ba 25%, P 18%"}, {"frequency_cm-1": 104, "symmetry": "B2g", "relative_intensity": null, "raman_active": true, "kinetic_energy": "O 44%, Ba 37%, P 18%"}, {"frequency_cm-1": 104, "symmetry": "Au", "relative_intensity": null, "raman_active": false, "kinetic_energy": "Ba 57%, O 34%"}, {"frequency_cm-1": 106, "symmetry": "B2u (∥ b)", "relative_intensity": 9, "raman_active": false, "kinetic_energy": "O 58%, Ba 26%"}, {"frequency_cm-1": 109, "symmetry": "B3u (∥ a)", "relative_intensity": 3, "raman_active": false, "kinetic_energy": "Ba 61%, O 26%"}, {"frequency_cm-1": 109, "symmetry": "B1u (∥ c)", "relative_intensity": 3, "raman_active": false, "kinetic_energy": "Ba 59%, O 25%"}, {"frequency_cm-1": 111, "symmetry": "B1g", "relative_intensity": null, "raman_active": true, "kinetic_energy": "O 78%", "motion": "turns P₂O₇ groups"}, {"frequency_cm-1": 115, "symmetry": "B3g", "relative_intensity": null, "raman_active": true, "kinetic_energy": "O 58%, P 27%", "motion": "shifts P₂O₇ groups"}, {"frequency_cm-1": 119, "symmetry": "B3u (∥ a)", "relative_intensity": 1, "raman_active": false, "kinetic_energy": "Ba 40%, O 37%"}, {"frequency_cm-1": 125, "symmetry": "Au", "relative_intensity": null, "raman_active": false, "kinetic_energy": "O 89%", "motion": "bends P₂O₇ groups"}, {"frequency_cm-1": 127, "symmetry": "B1u (∥ c)", "relative_intensity": 0, "raman_active": false, "kinetic_energy": "O 50%, P 19%, Pb 18%", "motion": "shifts P₂O₇ groups"}, {"frequency_cm-1": 127, "symmetry": "Au", "relative_intensity": null, "raman_active": false, "kinetic_energy": "O 77%, P 16%"}, {"frequency_cm-1": 128, "symmetry": "Ag", "relative_intensity": null, "raman_active": true, "kinetic_energy": "O 45%, Ba 33%, P 17%"}, {"frequency_cm-1": 131, "symmetry": "B2g", "relative_intensity": null, "raman_active": true, "kinetic_energy": "Ba 65%, O 20%"}, {"frequency_cm-1": 131, "symmetry": "B2u (∥ b)", "relative_intensity": 12, "raman_active": false, "kinetic_energy": "O 56%, Ba 31%"}, {"frequency_cm-1": 141, "symmetry": "B3g", "relative_intensity": null, "raman_active": true, "kinetic_energy": "O 76%", "motion": "stretches Pb–O"}, {"frequency_cm-1": 142, "symmetry": "B1u (∥ c)", "relative_intensity": 14, "raman_active": false, "kinetic_energy": "Ba 58%, O 27%"}, {"frequency_cm-1": 145, "symmetry": "B2u (∥ b)", "relative_intensity": 0, "raman_active": false, "kinetic_energy": "O 90%", "motion": "bends P₂O₇ groups"}, {"frequency_cm-1": 147, "symmetry": "B3u (∥ a)", "relative_intensity": 14, "raman_active": false, "kinetic_energy": "O 55%, P 23%", "motion": "shifts P₂O₇ groups"}, {"frequency_cm-1": 148, "symmetry": "B1g", "relative_intensity": null, "raman_active": true, "kinetic_energy": "O 61%, Ba 27%"}, {"frequency_cm-1": 153, "symmetry": "Au", "relative_intensity": null, "raman_active": false, "kinetic_energy": "O 86%", "motion": "bends P₂O₇ groups"}, {"frequency_cm-1": 167, "symmetry": "B2g", "relative_intensity": null, "raman_active": true, "kinetic_energy": "O 71%, P 21%", "motion": "turns P₂O₇ groups"}, {"frequency_cm-1": 171, "symmetry": "B2u (∥ b)", "relative_intensity": 0, "raman_active": false, "kinetic_energy": "O 92%", "motion": "bends P₂O₇ groups"}, {"frequency_cm-1": 173, "symmetry": "B2g", "relative_intensity": null, "raman_active": true, "kinetic_energy": "O 42%, Ba 25%, P 25%"}, {"frequency_cm-1": 177, "symmetry": "B3g", "relative_intensity": null, "raman_active": true, "kinetic_energy": "O 93%", "motion": "bends P₂O₇ groups"}, {"frequency_cm-1": 179, "symmetry": "Ag", "relative_intensity": null, "raman_active": true, "kinetic_energy": "O 63%, P 19%, Ba 18%", "motion": "turns P₂O₇ groups"}, {"frequency_cm-1": 183, "symmetry": "B1g", "relative_intensity": null, "raman_active": true, "kinetic_energy": "O 97%", "motion": "bends P₂O₇ groups"}, {"frequency_cm-1": 184, "symmetry": "B1u (∥ c)", "relative_intensity": 7, "raman_active": false, "kinetic_energy": "O 68%, P 16%, Ba 16%", "motion": "turns P₂O₇ groups"}, {"frequency_cm-1": 191, "symmetry": "B3u (∥ a)", "relative_intensity": 4, "raman_active": false, "kinetic_energy": "O 68%, P 28%", "motion": "turns P₂O₇ groups"}, {"frequency_cm-1": 198, "symmetry": "B1u (∥ c)", "relative_intensity": 2, "raman_active": false, "kinetic_energy": "O 89%", "motion": "bends P₂O₇ groups"}, {"frequency_cm-1": 215, "symmetry": "B2g", "relative_intensity": null, "raman_active": true, "kinetic_energy": "O 89%", "motion": "bends P₂O₇ groups"}, {"frequency_cm-1": 215, "symmetry": "Ag", "relative_intensity": null, "raman_active": true, "kinetic_energy": "O 88%", "motion": "bends P₂O₇ groups"}, {"frequency_cm-1": 221, "symmetry": "B3u (∥ a)", "relative_intensity": 5, "raman_active": false, "kinetic_energy": "O 84%", "motion": "bends P₂O₇ groups"}, {"frequency_cm-1": 303, "symmetry": "B3u (∥ a)", "relative_intensity": 0, "raman_active": false, "kinetic_energy": "O 91%", "motion": "bends P₂O₇ groups"}, {"frequency_cm-1": 304, "symmetry": "B2g", "relative_intensity": null, "raman_active": true, "kinetic_energy": "O 90%", "motion": "bends P₂O₇ groups"}, {"frequency_cm-1": 305, "symmetry": "B2u (∥ b)", "relative_intensity": 0, "raman_active": false, "kinetic_energy": "O 94%", "motion": "bends P₂O₇ groups"}, {"frequency_cm-1": 305, "symmetry": "Ag", "relative_intensity": null, "raman_active": true, "kinetic_energy": "O 90%", "motion": "bends P₂O₇ groups"}, {"frequency_cm-1": 306, "symmetry": "B3g", "relative_intensity": null, "raman_active": true, "kinetic_energy": "O 94%", "motion": "bends P₂O₇ groups"}, {"frequency_cm-1": 308, "symmetry": "Au", "relative_intensity": null, "raman_active": false, "kinetic_energy": "O 93%", "motion": "bends P₂O₇ groups"}, {"frequency_cm-1": 311, "symmetry": "B3u (∥ a)", "relative_intensity": 0, "raman_active": false, "kinetic_energy": "O 85%", "motion": "bends P₂O₇ groups"}, {"frequency_cm-1": 314, "symmetry": "B1g", "relative_intensity": null, "raman_active": true, "kinetic_energy": "O 95%", "motion": "bends P₂O₇ groups"}, {"frequency_cm-1": 321, "symmetry": "Ag", "relative_intensity": null, "raman_active": true, "kinetic_energy": "O 86%", "motion": "bends P₂O₇ groups"}, {"frequency_cm-1": 323, "symmetry": "B1u (∥ c)", "relative_intensity": 1, "raman_active": false, "kinetic_energy": "O 82%, P 18%", "motion": "bends P₂O₇ groups"}, {"frequency_cm-1": 330, "symmetry": "B1u (∥ c)", "relative_intensity": 0, "raman_active": false, "kinetic_energy": "O 83%, P 17%", "motion": "bends P₂O₇ groups"}, {"frequency_cm-1": 338, "symmetry": "B2g", "relative_intensity": null, "raman_active": true, "kinetic_energy": "O 79%, P 21%", "motion": "bends P₂O₇ groups"}, {"frequency_cm-1": 416, "symmetry": "Au", "relative_intensity": null, "raman_active": false, "kinetic_energy": "O 99%", "motion": "bends P₂O₇ groups"}, {"frequency_cm-1": 417, "symmetry": "B2u (∥ b)", "relative_intensity": 2, "raman_active": false, "kinetic_energy": "O 99%", "motion": "bends P₂O₇ groups"}, {"frequency_cm-1": 418, "symmetry": "B1g", "relative_intensity": null, "raman_active": true, "kinetic_energy": "O 99%", "motion": "bends P₂O₇ groups"}, {"frequency_cm-1": 420, "symmetry": "B3g", "relative_intensity": null, "raman_active": true, "kinetic_energy": "O 99%", "motion": "bends P₂O₇ groups"}, {"frequency_cm-1": 454, "symmetry": "B1u (∥ c)", "relative_intensity": 10, "raman_active": false, "kinetic_energy": "O 92%", "motion": "bends P₂O₇ groups"}, {"frequency_cm-1": 455, "symmetry": "Ag", "relative_intensity": null, "raman_active": true, "kinetic_energy": "O 91%", "motion": "bends P₂O₇ groups"}, {"frequency_cm-1": 463, "symmetry": "B2g", "relative_intensity": null, "raman_active": true, "kinetic_energy": "O 93%", "motion": "bends P₂O₇ groups"}, {"frequency_cm-1": 475, "symmetry": "B3u (∥ a)", "relative_intensity": 8, "raman_active": false, "kinetic_energy": "O 93%", "motion": "bends P₂O₇ groups"}, {"frequency_cm-1": 505, "symmetry": "B1g", "relative_intensity": null, "raman_active": true, "kinetic_energy": "O 73%, P 27%", "motion": "bends P₂O₇ groups"}, {"frequency_cm-1": 506, "symmetry": "B3g", "relative_intensity": null, "raman_active": true, "kinetic_energy": "O 73%, P 27%", "motion": "bends P₂O₇ groups"}, {"frequency_cm-1": 508, "symmetry": "Au", "relative_intensity": null, "raman_active": false, "kinetic_energy": "O 73%, P 27%", "motion": "bends P₂O₇ groups"}, {"frequency_cm-1": 509, "symmetry": "B2u (∥ b)", "relative_intensity": 0, "raman_active": false, "kinetic_energy": "O 73%, P 27%", "motion": "bends P₂O₇ groups"}, {"frequency_cm-1": 510, "symmetry": "B2g", "relative_intensity": null, "raman_active": true, "kinetic_energy": "O 76%, P 24%", "motion": "bends P₂O₇ groups"}, {"frequency_cm-1": 513, "symmetry": "B3u (∥ a)", "relative_intensity": 4, "raman_active": false, "kinetic_energy": "O 67%, P 33%", "motion": "bends P₂O₇ groups"}, {"frequency_cm-1": 515, "symmetry": "Ag", "relative_intensity": null, "raman_active": true, "kinetic_energy": "O 63%, P 37%", "motion": "bends P₂O₇ groups"}, {"frequency_cm-1": 518, "symmetry": "B1u (∥ c)", "relative_intensity": 23, "raman_active": false, "kinetic_energy": "O 62%, P 38%", "motion": "bends P₂O₇ groups"}, {"frequency_cm-1": 528, "symmetry": "Ag", "relative_intensity": null, "raman_active": true, "kinetic_energy": "O 69%, P 31%", "motion": "bends P₂O₇ groups"}, {"frequency_cm-1": 529, "symmetry": "B1u (∥ c)", "relative_intensity": 1, "raman_active": false, "kinetic_energy": "O 75%, P 25%", "motion": "bends P₂O₇ groups"}, {"frequency_cm-1": 534, "symmetry": "B3u (∥ a)", "relative_intensity": 24, "raman_active": false, "kinetic_energy": "O 69%, P 30%", "motion": "bends P₂O₇ groups"}, {"frequency_cm-1": 542, "symmetry": "Au", "relative_intensity": null, "raman_active": false, "kinetic_energy": "O 77%, P 23%", "motion": "bends P₂O₇ groups"}, {"frequency_cm-1": 542, "symmetry": "B2u (∥ b)", "relative_intensity": 15, "raman_active": false, "kinetic_energy": "O 77%, P 23%", "motion": "bends P₂O₇ groups"}, {"frequency_cm-1": 545, "symmetry": "B3g", "relative_intensity": null, "raman_active": true, "kinetic_energy": "O 77%, P 22%", "motion": "bends P₂O₇ groups"}, {"frequency_cm-1": 547, "symmetry": "B1g", "relative_intensity": null, "raman_active": true, "kinetic_energy": "O 77%, P 22%", "motion": "bends P₂O₇ groups"}, {"frequency_cm-1": 556, "symmetry": "B2g", "relative_intensity": null, "raman_active": true, "kinetic_energy": "O 64%, P 35%", "motion": "bends P₂O₇ groups"}, {"frequency_cm-1": 587, "symmetry": "Ag", "relative_intensity": null, "raman_active": true, "kinetic_energy": "O 77%, P 23%", "motion": "bends P₂O₇ groups"}, {"frequency_cm-1": 593, "symmetry": "B3u (∥ a)", "relative_intensity": 0, "raman_active": false, "kinetic_energy": "O 78%, P 22%", "motion": "bends P₂O₇ groups"}, {"frequency_cm-1": 601, "symmetry": "B2g", "relative_intensity": null, "raman_active": true, "kinetic_energy": "O 81%, P 19%", "motion": "bends P₂O₇ groups"}, {"frequency_cm-1": 601, "symmetry": "B1u (∥ c)", "relative_intensity": 1, "raman_active": false, "kinetic_energy": "O 82%, P 18%", "motion": "bends P₂O₇ groups"}, {"frequency_cm-1": 723, "symmetry": "B1u (∥ c)", "relative_intensity": 4, "raman_active": false, "kinetic_energy": "P 53%, O 47%", "motion": "stretches P–O symmetrically"}, {"frequency_cm-1": 723, "symmetry": "B3u (∥ a)", "relative_intensity": 5, "raman_active": false, "kinetic_energy": "P 51%, O 49%", "motion": "stretches P–O symmetrically"}, {"frequency_cm-1": 737, "symmetry": "B2g", "relative_intensity": null, "raman_active": true, "kinetic_energy": "O 53%, P 47%", "motion": "stretches P–O symmetrically"}, {"frequency_cm-1": 738, "symmetry": "Ag", "relative_intensity": null, "raman_active": true, "kinetic_energy": "O 53%, P 47%", "motion": "stretches P–O symmetrically"}, {"frequency_cm-1": 924, "symmetry": "Ag", "relative_intensity": null, "raman_active": true, "kinetic_energy": "O 77%, P 23%", "motion": "stretches P–O"}, {"frequency_cm-1": 929, "symmetry": "B1u (∥ c)", "relative_intensity": 53, "raman_active": false, "kinetic_energy": "O 78%, P 22%", "motion": "stretches P–O"}, {"frequency_cm-1": 940, "symmetry": "B2g", "relative_intensity": null, "raman_active": true, "kinetic_energy": "O 75%, P 25%", "motion": "stretches P–O"}, {"frequency_cm-1": 943, "symmetry": "B3u (∥ a)", "relative_intensity": 83, "raman_active": false, "kinetic_energy": "O 77%, P 23%", "motion": "stretches P–O"}, {"frequency_cm-1": 987, "symmetry": "Ag", "relative_intensity": null, "raman_active": true, "kinetic_energy": "O 99%", "motion": "stretches P–O"}, {"frequency_cm-1": 988, "symmetry": "B2g", "relative_intensity": null, "raman_active": true, "kinetic_energy": "O 98%", "motion": "stretches P–O"}, {"frequency_cm-1": 989, "symmetry": "B1u (∥ c)", "relative_intensity": 3, "raman_active": false, "kinetic_energy": "O 99%", "motion": "stretches P–O"}, {"frequency_cm-1": 991, "symmetry": "B3u (∥ a)", "relative_intensity": 4, "raman_active": false, "kinetic_energy": "O 99%", "motion": "stretches P–O"}, {"frequency_cm-1": 1031, "symmetry": "B1u (∥ c)", "relative_intensity": 7, "raman_active": false, "kinetic_energy": "O 78%, P 22%", "motion": "stretches P–O symmetrically"}, {"frequency_cm-1": 1033, "symmetry": "B3u (∥ a)", "relative_intensity": 0, "raman_active": false, "kinetic_energy": "O 78%, P 22%", "motion": "stretches P–O symmetrically"}, {"frequency_cm-1": 1045, "symmetry": "Ag", "relative_intensity": null, "raman_active": true, "kinetic_energy": "O 76%, P 24%", "motion": "stretches P–O symmetrically"}, {"frequency_cm-1": 1045, "symmetry": "B2g", "relative_intensity": null, "raman_active": true, "kinetic_energy": "O 76%, P 24%", "motion": "stretches P–O symmetrically"}, {"frequency_cm-1": 1057, "symmetry": "B2u (∥ b)", "relative_intensity": 13, "raman_active": false, "kinetic_energy": "O 57%, P 43%", "motion": "stretches P–O antisymmetrically"}, {"frequency_cm-1": 1061, "symmetry": "Au", "relative_intensity": null, "raman_active": false, "kinetic_energy": "O 56%, P 44%", "motion": "stretches P–O antisymmetrically"}, {"frequency_cm-1": 1065, "symmetry": "B1g", "relative_intensity": null, "raman_active": true, "kinetic_energy": "O 56%, P 44%", "motion": "stretches P–O antisymmetrically"}, {"frequency_cm-1": 1066, "symmetry": "B3g", "relative_intensity": null, "raman_active": true, "kinetic_energy": "O 56%, P 44%", "motion": "stretches P–O antisymmetrically"}, {"frequency_cm-1": 1074, "symmetry": "B1g", "relative_intensity": null, "raman_active": true, "kinetic_energy": "O 56%, P 44%", "motion": "stretches P–O antisymmetrically"}, {"frequency_cm-1": 1076, "symmetry": "Au", "relative_intensity": null, "raman_active": false, "kinetic_energy": "O 57%, P 43%", "motion": "stretches P–O antisymmetrically"}, {"frequency_cm-1": 1076, "symmetry": "B3g", "relative_intensity": null, "raman_active": true, "kinetic_energy": "O 56%, P 44%", "motion": "stretches P–O antisymmetrically"}, {"frequency_cm-1": 1076, "symmetry": "B2u (∥ b)", "relative_intensity": 100, "raman_active": false, "kinetic_energy": "O 56%, P 44%", "motion": "stretches P–O antisymmetrically"}, {"frequency_cm-1": 1094, "symmetry": "Ag", "relative_intensity": null, "raman_active": true, "kinetic_energy": "O 57%, P 43%", "motion": "stretches P–O antisymmetrically"}, {"frequency_cm-1": 1094, "symmetry": "B3u (∥ a)", "relative_intensity": 75, "raman_active": false, "kinetic_energy": "O 57%, P 43%", "motion": "stretches P–O antisymmetrically"}, {"frequency_cm-1": 1107, "symmetry": "B1u (∥ c)", "relative_intensity": 69, "raman_active": false, "kinetic_energy": "O 56%, P 44%", "motion": "stretches P–O antisymmetrically"}, {"frequency_cm-1": 1108, "symmetry": "Ag", "relative_intensity": null, "raman_active": true, "kinetic_energy": "O 57%, P 43%", "motion": "stretches P–O antisymmetrically"}, {"frequency_cm-1": 1113, "symmetry": "B2g", "relative_intensity": null, "raman_active": true, "kinetic_energy": "O 59%, P 41%", "motion": "stretches P–O antisymmetrically"}, {"frequency_cm-1": 1136, "symmetry": "B1u (∥ c)", "relative_intensity": 0, "raman_active": false, "kinetic_energy": "O 57%, P 43%", "motion": "stretches P–O antisymmetrically"}, {"frequency_cm-1": 1144, "symmetry": "B2g", "relative_intensity": null, "raman_active": true, "kinetic_energy": "O 56%, P 44%", "motion": "stretches P–O antisymmetrically"}, {"frequency_cm-1": 1154, "symmetry": "B3u (∥ a)", "relative_intensity": 4, "raman_active": false, "kinetic_energy": "O 57%, P 43%", "motion": "stretches P–O antisymmetrically"}]}}, "structure": {"cell": {"a": 9.132, "b": 5.63, "c": 13.458}, "sites": [["Ba", "4c", 0.1582, 0.25, 0.2397], ["Pb", "4c", 0.1367, 0.25, 0.9116], ["P", "4c", 0.0429, 0.25, 0.6799], ["P", "4c", 0.2827, 0.25, 0.5342], ["O", "4c", 0.1142, 0.25, 0.5704], ["O", "4c", 0.2768, 0.25, 0.4217], ["O", "4c", 0.3785, 0.25, 0.8366], ["O", "8d", 0.0931, 0.0277, 0.735], ["O", "8d", 0.1434, 0.5261, 0.0742]], "relaxed_in": "r²SCAN", "starting_structure": "a calculated one from the Materials Project"}, "ground_state": {"method": "r²SCAN", "program": "dft", "energy_above_hull_meV_per_atom": 0, "magnetic_order": "none"}, "notes_on_the_results": {"notes": ["The second strongest line, at 943 cm⁻¹, is 83% as strong as the strongest, so a small error could make them change places. No line or strength counts as a value, since the structure is unstable.", "The Born charges, as means over directions and each element's atoms, are 2.78 for Ba, 3.25 for Pb, 3.47 for P and −1.85 for O. A line's dipole needn't follow from the mean Born charges, since their principal values run from 2.81 to 4.29 for P and from −3.72 to −0.78 for O.", "An imaginary frequency means that in r²SCAN the crystal would distort along that vibration. Moving the atoms along the vibration at 43i cm⁻¹ would lower the space group to P2_1/c.", "The remaining notes are on the crystal's structure and ground state.", "The ground state's band edges weren't searched for again with spin–orbit coupling, so its gap with that may be too wide."]}, "run_times": {"this_property": ["r²SCAN DFPT Γ-point phonons, permittivity and Born charges with their ground state (44 atoms, 16 k-points, further k-points of its own for the field's response): 3.6 min on 16 vCPUs (Intel Xeon)."]}}